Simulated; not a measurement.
{"formula": "AgAuAl2O4", "space_group": "P-6m2", "property": "Seebeck coefficient against doping and temperature", "of": {"carriers": "electrons"}, "method": {"name": "Boltzmann equation at a constant relaxation time, on HSE06's bands with spin–orbit coupling, as our own script fitted them to its levels and r²SCAN's", "program": "The DFT code and BoltzTraP2 26.3.1", "known_error": "In our tests on 16 doped crystals with gaps under 1 eV in r²SCAN, it missed 66 measured coefficients by 20 μV/K in the median, and nine in ten by under 70. Our checks add no k-points between the lines that a note describes, so a value can occasionally be off by several times what they show, above all where many bands cross near an edge, as in a supercell."}, "notes": ["Each mass is that of one parabolic band with as many electrons and the same conductivity or Seebeck coefficient.", "The values without an axis are for grains of all orientations side by side.", "While one sign of carrier conducts, the coefficient depends on how the relaxation time changes with energy, and not on its length. The second set of values has scattering in proportion to the density of states, which in doped crystals missed measurements by more, nearly always falling short, and sometimes had the wrong sign.", "The highest power factor is sought among the dopings of 10¹⁷ to 10²¹ per cm³ that give the coefficient the carriers' own sign, and leave the Fermi level within 0.5 eV of the gap.", "Doping only moves the Fermi level in the static crystal's bands, which is crude at 10²¹ per cm³. Phonon drag and polarons are left out, and whether the crystal can be so doped or so heated isn't calculated.", "The remaining notes are on the crystal's structure and ground state.", "r²SCAN puts Cu's and Ag's filled d levels too high, so such a compound's gap is typically 0.8 to 1.5 eV too narrow, and can close."], "structure": {"cell": {"a": 2.89, "c": 12.245}, "sites": [["Ag", "1a", 0, 0, 0], ["Au", "1d", "1/3", "2/3", 0.5], ["Al", "2i", "2/3", "1/3", 0.2501], ["O", "2g", 0, 0, 0.1723], ["O", "2h", "1/3", "2/3", 0.3273]], "relaxed_in": "r²SCAN", "starting_structure": "a calculated one from the Open Quantum Materials Database"}, "values": {"net_doping_per_cm3": [1e+18, 1e+19, 1e+20, 1e+21], "seebeck_coefficient_microvolt_per_K": {"300 K": [-455, -261, -98, -24], "600 K": [-548, -351, -168, -45], "900 K": [-600, -405, -216, -63]}, "seebeck_coefficient_with_scattering_by_density_of_states_microvolt_per_K": {"300 K": [-407, -215, -63, -2], "600 K": [-493, -297, -118, -4], "900 K": [-543, -346, -158, -12]}, "seebeck_coefficient_by_axis_microvolt_per_K": {"a": {"300 K": [-452, -258, -95, -24], "600 K": [-543, -346, -163, -48], "900 K": [-591, -401, -212, -74]}, "c": {"300 K": [-456, -262, -100, -24], "600 K": [-550, -354, -171, -44], "900 K": [-605, -408, -217, -59]}}, "conductivity_over_relaxation_time_1e18_per_ohm_m_s": {"300 K": [0.046, 0.46, 4.4, 32], "600 K": [0.043, 0.43, 4.2, 30], "900 K": [0.04, 0.4, 3.9, 28]}, "conductivity_over_relaxation_time_by_axis_1e18_per_ohm_m_s": {"a": {"300 K": [0.023, 0.23, 2.1, 14], "600 K": [0.021, 0.21, 2.0, 13], "900 K": [0.019, 0.19, 1.8, 13]}, "c": {"300 K": [0.092, 0.92, 8.9, 68], "600 K": [0.088, 0.88, 8.5, 65], "900 K": [0.083, 0.82, 8.0, 59]}}, "undoped_seebeck_coefficient_microvolt_per_K": {"900 K": -9}, "undoped_seebeck_coefficient_with_scattering_by_density_of_states_microvolt_per_K": {"900 K": -608}, "undoped_seebeck_coefficient_by_axis_microvolt_per_K": {"a": {"900 K": 505}, "c": {"900 K": -872}}, "undoped_conductivity_over_relaxation_time_1e18_per_ohm_m_s": {"900 K": 0.0029}, "undoped_conductivity_over_relaxation_time_by_axis_1e18_per_ohm_m_s": {"a": {"900 K": 0.0027}, "c": {"900 K": 0.0033}}, "undoped_carriers_of_each_sign_per_cm3": {"900 K": 3.9e+16}, "fermi_level_above_the_conduction_band_bottom_eV": {"300 K": [-0.07, -0.01, 0.1, 0.39], "600 K": [-0.2, -0.08, 0.07, 0.38], "900 K": [-0.35, -0.17, 0.03, 0.36]}, "conductivity_mass_in_electron_masses": {"300 K": [0.61, 0.61, 0.64, 0.88], "600 K": [0.65, 0.65, 0.68, 0.92], "900 K": [0.7, 0.7, 0.73, 1.0]}, "seebeck_mass_in_electron_masses": {"300 K": [0.74, 0.74, 0.76, 0.81], "600 K": [0.76, 0.76, 0.78, 0.76], "900 K": [0.78, 0.78, 0.79, 0.72]}, "highest_power_factor_over_relaxation_time_1e10_W_per_m_K2_s": {"300 K": 4.4, "600 K": 12, "900 K": 20}, "doping_at_that_power_factor_per_cm3": {"300 K": 6e+19, "600 K": 2e+20, "900 K": 2e+20}, "seebeck_coefficient_at_that_power_factor_microvolt_per_K": {"300 K": -132, "600 K": -137, "900 K": -151}, "gap_of_these_bands_eV": 1.36}, "ground_state": {"method": "r²SCAN", "program": "dft", "energy_above_hull_meV_per_atom": 11, "magnetic_order": "none"}, "notes_on_the_results": {"notes": ["The bands are r²SCAN's, corrected by a fit to HSE06's own levels at 47 k-points. Near the edges the fit misses a point that is left out of it by about 1 meV, on average.", "The bands have a gap of 1.36 eV, against a gap of 0.64 eV in r²SCAN with spin–orbit coupling.", "The sums count the calculated bands' states within 1.2 eV of the band edges, with BoltzTraP2's limit on the Fermi function's argument (fd._FD_XMAX) set to 60. For the second set, our script finds the mean squared velocity at each energy in bins of 0.005 meV, on up to eight randomly shifted k-meshes.", "BoltzTraP2 interpolated the bands from 458 k-points that symmetry leaves distinct, and misses further points near the edges by about 1 meV. The crystal's lattice planes lie up to 12.2 Å apart, so each k-point near a band edge was put on a line of 12 across the zone, at right angles to those planes. As a check, the sums were repeated with lines of half as many, and with a Fourier series that is smoother from one line to the next, each time with other random shifts. That changes the given tables of Seebeck coefficients and conductivities by 1% or less, with a coefficient's size taken as at least 86 μV/K and at most 500.", "The undoped values hang on the gap, and the coefficient above all on the assumption that electrons and holes have the same relaxation time. At 900 K they hold only for a perfect crystal, since a real one's defects can outnumber so few carriers. At 300 and 600 K so few carriers cross the gap that they aren't given."]}, "run_times": {"this_property": ["r²SCAN+SOC single point with band energies, 3 runs (8 atoms, 300 k-points): from 8 s (bands at 132 k-points) to 15 s (bands at 112 k-points) on 16 vCPUs, summing to 33 s.", "r²SCAN+SOC single point with band energies, 3 runs (8 atoms, 300 k-points): from 21 s (bands at 4 k-points) to 37 s (bands at 22 k-points) on 4 vCPUs (Intel Xeon), summing to 89 s.", "Gaussian-process model of a hybrid's correction to the bands, 3 runs: 1 to 2 s each on 4 vCPUs (AMD EPYC), summing to 5 s.", "HSE06+SOC single point with band energies, 2 runs (8 atoms, 98 k-points, light settings): 43 s (bands at 18 k-points) and 1.9 min (bands at 13 k-points) on 16 vCPUs.", "r²SCAN+SOC single point with band energies (8 atoms, 300 k-points, bands at 196 k-points): 63 s on 16 vCPUs (Intel Xeon).", "BoltzTraP2, band interpolation and Boltzmann transport, 3 runs (8 atoms, 6 bands): from 21 s (365 irreducible k-points) to 23 s (458 irreducible k-points) on 4 vCPUs (AMD EPYC), summing to 67 s.", "Together these used 77 vCPU-minutes."]}}